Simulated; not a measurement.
{"material": "amorphous SiO₂/largely crystalline HfO₂ with an oxide layer of 75% W and 25% Pb", "family": "dipole layers between amorphous silica and largely crystalline hafnia", "design": {"dopant": "Pb", "codopant": "W", "share": 75}, "added_cations_1e14_per_cm2": {"Pb": 1.81, "W": 5.44}, "method": "Learned potentials made this structure. NEP89 quenched the two films, and PET-MAD relaxed them, and then, with every mass set to 25 u, melted the middle of the stack at 5000 K, held it at 3200 K for 4.5 ps, cooled it to 1400 K in 9 ps and then to 100 K, and relaxed it. r²SCAN at 500 eV (PAW, Γ point, dipole correction) then relaxed it for up to 12 steps, towards 0.12 eV/Å. Atoms tagged 0 stayed where the potentials put them, and those tagged 2 moved as one body. The undoped stacks' and crystalline oxides' values were calculated beforehand in the DFT code, with the same PAW files. A threshold shift is the vacuum step of a blank, which is the same stack with a layer of HfO₂, less this stack's.", "check_against_measurements": "This method missed its check: for six elements, differences between mean shifts were 0.32 V off, where 0.25 was allowed and predicting no change gives 0.44. That supports a large change's direction, and not its size. The other quantities are unchecked. No measured shift was compared for Pb. No measured shift was compared for W.", "limits": "There is no silicon channel, gate metal or fixed charge, and the layer was put at the interface by hand. The potentials have no explicit long-range electrostatics. PET-MAD's energies favour large dipoles more than r²SCAN's do, so it probably exaggerates differences between layers. The slab's free faces can set its gap. The melt's height is fixed by an assumed volume for each oxide, which the added thickness mostly repeats.", "note": "This is one small glass. Its step scatters from glass to glass by 0.6 to 1.2 V, depending on the layer, so only the mean of many is a prediction. A state's shares are as the DFT code divides it among the atoms, and another division would give other shares.", "zero_of_the_shifts": "The blank only adds HfO₂ to HfO₂, which should shift nothing, yet its vacuum step lies 0.26 ± 0.05 V from that of the stack with no layer, for an unknown cause. So the zero of these shifts is unsure by about that much, and those from the blank were mostly more negative than the measured ones.", "threshold_shift_of_all_cells_V": {"mean": -0.523, "standard_error": 0.065, "cells": 128, "mean_from_the_stack_with_no_layer": -0.258}, "r2SCAN": {"vacuum_step_hafnia_less_silica_eV": -0.485, "slab_gap_eV": 2.694, "highest_filled_state_shares": {"O": 0.95, "Si": 0.0, "Hf": 0.05, "W": 0.0, "Pb": 0.0}, "lowest_empty_state_shares": {"O": 0.37, "Si": 0.0, "Hf": 0.05, "W": 0.57, "Pb": 0.01}, "threshold_shift_V": -1.107, "largest_force_left_eV_per_angstrom": 0.082, "dopants": {"Pb": {"effective_coordination_number": 3.06, "oxygen_bond_angstrom": 2.324, "share_of_its_oxygens_on_Si": 0.43, "share_of_its_oxygens_on_Hf": 0.0}, "W": {"effective_coordination_number": 4.28, "oxygen_bond_angstrom": 1.812, "share_of_its_oxygens_on_Si": 0.12, "share_of_its_oxygens_on_Hf": 0.48}}, "Si_O_Si_bridges": 45, "oxygens_on_one_Si": 6, "O_O_bonds": 0}, "structure_from_the_learned_potentials": {"cell_angstrom": [10.5, 10.5, 30.0], "elements": "O O O Si O Si O Si O O O Si Si O Si O Si O O Si O O O Si Si O O O Si Si O Si O Si O Si O Si O Si O O Si O Si O O O O Si O O O O O O O O O O Si O Si O Si O O O O O Si O O O O O Hf O Hf Hf Hf Hf O O O O Hf O O Hf O O Hf O O Hf O O Hf O O O Hf O O O O Hf O Hf Hf O O O Hf O Hf O Hf O Hf O O Hf O O O O O O O O O O Hf Hf O Hf O Hf O O Hf O O O O W O O O W W O O O O Pb W O Pb O O O W O O O O W O O", "tags": "0001011001011100000101101101110001101010100110110100101011000011010100011111211122112121222222122211211121212212221112121112222121121121221221121111111111111111111111111111", "positions_angstrom": [[5.747, 2.725, 7.448], [1.735, 3.892, 5.479], [0.318, 4.396, 7.626], [6.108, 3.223, 8.99], [6.294, 5.914, 7.308], [4.188, 3.334, 13.132], [1.597, 3.989, 9.94], [0.259, 4.372, 5.998], [9.318, 0.576, 5.218], [7.452, 4.779, 11.432], [5.131, 6.697, 5.212], [9.706, 9.912, 10.562], [0.533, 4.942, 9.156], [1.088, 1.937, 11.705], [8.843, 1.992, 5.878], [10.344, 5.91, 5.595], [7.461, 5.685, 8.41], [9.013, 8.357, 5.858], [1.593, 8.544, 7.582], [7.042, 8.245, 10.207], [6.5, 4.325, 5.257], [5.811, 8.88, 9.372], [9.784, 0.07, 12.076], [5.953, 2.95, 5.859], [1.482, 8.067, 9.129], [5.328, 4.343, 12.669], [3.918, 0.04, 8.444], [9.671, 4.802, 10.013], [9.034, 4.448, 11.486], [4.304, 8.963, 8.798], [9.634, 3.344, 5.388], [9.035, 6.769, 6.06], [1.346, 0.962, 8.25], [2.175, 2.98, 11.056], [3.715, 7.943, 13.04], [6.416, 5.857, 5.679], [0.523, 8.982, 10.136], [2.049, 9.017, 6.099], [5.932, 1.911, 9.98], [10.226, 0.905, 8.281], [7.256, 6.725, 9.652], [4.352, 7.884, 7.551], [3.193, 3.701, 6.207], [1.078, 6.501, 9.18], [5.859, 5.023, 11.315], [0.735, 9.336, 5.242], [3.007, 8.395, 9.733], [4.712, 1.899, 12.531], [9.304, 1.963, 7.447], [4.688, 1.387, 10.961], [8.743, 6.346, 7.632], [9.842, 10.011, 7.554], [9.778, 5.336, 12.573], [4.4, 3.028, 5.294], [8.434, 9.074, 10.071], [3.531, 5.275, 6.688], [5.308, 4.37, 9.894], [2.809, 3.736, 12.341], [7.236, 1.981, 5.543], [2.794, 10.474, 6.207], [9.833, 9.723, 5.954], [7.792, 6.409, 5.104], [10.135, 1.674, 12.387], [9.14, 2.825, 11.842], [3.943, 6.858, 6.315], [9.727, 0.837, 9.781], [7.516, 4.09, 8.727], [5.293, 6.536, 11.443], [2.828, 7.73, 5.501], [3.059, 2.506, 7.33], [2.815, 0.906, 7.559], [4.503, 10.304, 11.122], [2.198, 0.209, 20.982], [0.334, 10.271, 19.366], [9.24, 2.724, 21.072], [0.546, 2.454, 19.147], [0.455, 5.558, 24.465], [5.702, 2.602, 21.159], [7.422, 1.263, 20.813], [0.408, 1.227, 20.828], [2.206, 8.222, 23.361], [7.454, 5.559, 24.465], [5.736, 9.163, 17.323], [9.52, 2.923, 17.01], [7.455, 6.811, 22.882], [5.679, 0.163, 20.979], [9.204, 8.222, 23.364], [1.48, 9.253, 17.282], [7.452, 4.087, 23.078], [5.701, 2.971, 23.368], [0.453, 9.337, 23.078], [9.202, 4.411, 24.893], [7.455, 0.306, 24.471], [7.452, 1.56, 22.89], [7.38, 7.771, 19.227], [0.454, 0.306, 24.472], [5.708, 9.659, 24.893], [2.204, 4.409, 24.895], [2.028, 3.798, 19.547], [2.135, 2.73, 21.25], [7.457, 9.34, 23.074], [5.391, 8.088, 21.056], [5.804, 3.853, 19.418], [9.664, 6.149, 17.208], [5.699, 1.603, 24.844], [1.703, 6.622, 17.061], [2.202, 6.851, 24.833], [0.599, 6.638, 20.791], [5.704, 6.854, 24.835], [3.953, 5.558, 24.464], [3.929, 2.83, 16.598], [3.95, 4.085, 23.075], [9.202, 9.658, 24.896], [9.205, 1.601, 24.844], [2.133, 9.256, 19.482], [7.447, 2.562, 19.245], [5.73, 9.266, 19.467], [2.201, 1.599, 24.846], [9.251, 3.514, 19.122], [5.701, 4.413, 24.89], [3.963, 1.276, 20.769], [7.485, 10.292, 19.322], [6.179, 6.57, 13.995], [2.202, 2.968, 23.37], [0.454, 6.81, 22.88], [3.954, 6.811, 22.88], [2.206, 9.656, 24.891], [3.508, 7.691, 18.822], [9.206, 6.852, 24.837], [9.443, 7.859, 21.198], [2.164, 8.012, 21.173], [0.454, 1.558, 22.888], [2.428, 5.502, 20.511], [0.299, 4.414, 15.079], [9.202, 2.971, 23.369], [4.265, 6.471, 20.77], [3.951, 1.56, 22.888], [5.707, 8.222, 23.361], [9.16, 0.155, 21.166], [3.956, 0.306, 24.471], [3.958, 9.338, 23.077], [4.772, 5.616, 18.784], [9.162, 9.154, 19.705], [0.454, 4.085, 23.078], [3.993, 3.349, 14.716], [4.431, 0.886, 16.138], [7.232, 0.546, 15.853], [3.46, 6.23, 17.576], [5.574, 5.116, 21.006], [0.525, 7.753, 19.145], [10.219, 1.799, 14.049], [8.03, 6.648, 17.915], [0.357, 7.913, 16.946], [3.927, 10.291, 19.216], [3.316, 2.069, 10.347], [9.139, 8.496, 17.617], [0.063, 4.932, 19.776], [9.038, 6.107, 14.459], [5.762, 10.185, 15.863], [5.516, 3.464, 17.388], [2.636, 9.612, 12.022], [1.71, 2.281, 16.23], [7.754, 5.038, 18.82], [2.798, 4.401, 17.601], [0.142, 2.782, 15.612], [6.84, 8.446, 11.823], [4.284, 6.572, 16.144], [3.849, 2.736, 19.29], [6.98, 6.656, 16.584], [5.501, 7.743, 12.958], [5.698, 9.245, 14.279], [0.045, 7.92, 15.214]]}, "structure_after_r2SCAN": {"cell_angstrom": [10.5, 10.5, 30.0], "elements": "O O O Si O Si O Si O O O Si Si O Si O Si O O Si O O O Si Si O O O Si Si O Si O Si O Si O Si O Si O O Si O Si O O O O Si O O O O O O O O O O Si O Si O Si O O O O O Si O O O O O Hf O Hf Hf Hf Hf O O O O Hf O O Hf O O Hf O O Hf O O Hf O O O Hf O O O O Hf O Hf Hf O O O Hf O Hf O Hf O Hf O O Hf O O O O O O O O O O Hf Hf O Hf O Hf O O Hf O O O O W O O O W W O O O O Pb W O Pb O O O W O O O O W O O", "tags": "0001011001011100000101101101110001101010100110110100101011000011010100011111211122112121222222122211211121212212221112121112222121121121221221121111111111111111111111111111", "positions_angstrom": [[5.747, 2.725, 7.448], [1.735, 3.892, 5.479], [0.318, 4.396, 7.626], [6.13, 3.193, 8.987], [6.294, 5.914, 7.308], [4.219, 3.202, 13.1], [1.632, 3.955, 9.915], [0.259, 4.372, 5.998], [9.318, 0.576, 5.218], [7.499, 4.708, 11.441], [5.131, 6.697, 5.212], [9.74, 9.847, 10.511], [0.561, 4.912, 9.153], [1.119, 1.854, 11.602], [8.843, 1.992, 5.878], [10.344, 5.91, 5.595], [7.461, 5.685, 8.41], [9.013, 8.357, 5.858], [1.593, 8.544, 7.582], [7.076, 8.235, 10.139], [6.5, 4.325, 5.257], [5.866, 8.874, 9.283], [9.817, -0.033, 12.027], [5.953, 2.95, 5.859], [1.523, 8.029, 9.116], [5.362, 4.24, 12.687], [3.918, 0.04, 8.444], [9.682, 4.744, 9.968], [9.078, 4.334, 11.439], [4.324, 8.967, 8.801], [9.634, 3.344, 5.388], [9.035, 6.769, 6.06], [1.346, 0.962, 8.25], [2.215, 2.916, 11.002], [3.827, 7.912, 13.074], [6.416, 5.857, 5.679], [0.568, 8.947, 10.108], [2.049, 9.017, 6.099], [5.977, 1.847, 9.928], [10.226, 0.905, 8.281], [7.26, 6.692, 9.661], [4.352, 7.884, 7.551], [3.193, 3.701, 6.207], [1.109, 6.468, 9.175], [5.9, 4.927, 11.341], [0.735, 9.336, 5.242], [3.042, 8.35, 9.722], [4.743, 1.791, 12.447], [9.304, 1.963, 7.447], [4.716, 1.311, 10.878], [8.743, 6.346, 7.632], [9.842, 10.011, 7.554], [9.903, 5.148, 12.514], [4.4, 3.028, 5.294], [8.483, 9.019, 9.98], [3.531, 5.275, 6.688], [5.324, 4.299, 9.92], [2.855, 3.635, 12.298], [7.236, 1.981, 5.543], [2.794, 10.474, 6.207], [9.833, 9.723, 5.954], [7.792, 6.409, 5.104], [10.17, 1.575, 12.29], [9.148, 2.704, 11.747], [3.943, 6.858, 6.315], [9.726, 0.797, 9.771], [7.516, 4.09, 8.727], [5.323, 6.44, 11.44], [2.828, 7.73, 5.501], [3.059, 2.506, 7.33], [2.815, 0.906, 7.559], [4.524, 10.222, 11.012], [2.29, -0.138, 20.738], [0.419, 9.93, 19.137], [9.331, 2.376, 20.852], [0.619, 2.12, 18.922], [0.549, 5.19, 24.217], [5.764, 2.256, 20.887], [7.497, 0.917, 20.576], [0.496, 0.879, 20.588], [2.3, 7.855, 23.112], [7.548, 5.191, 24.217], [5.895, 8.863, 17.118], [9.584, 2.724, 16.826], [7.549, 6.444, 22.633], [5.755, -0.186, 20.759], [9.298, 7.854, 23.115], [1.536, 8.975, 17.036], [7.546, 3.72, 22.829], [5.795, 2.604, 23.119], [0.547, 8.97, 22.829], [9.296, 4.043, 24.644], [7.549, -0.061, 24.223], [7.546, 1.193, 22.641], [7.46, 7.438, 19.047], [0.548, -0.062, 24.223], [5.802, 9.292, 24.644], [2.298, 4.041, 24.646], [2.089, 3.472, 19.315], [2.263, 2.38, 20.987], [7.551, 8.972, 22.826], [5.474, 7.731, 20.819], [5.925, 3.547, 19.188], [9.764, 5.829, 17.023], [5.793, 1.236, 24.595], [1.836, 6.374, 16.745], [2.296, 6.484, 24.584], [0.703, 6.308, 20.549], [5.798, 6.486, 24.587], [4.047, 5.191, 24.215], [4.026, 2.534, 16.55], [4.044, 3.718, 22.827], [9.296, 9.29, 24.647], [9.299, 1.234, 24.595], [2.229, 8.929, 19.242], [7.541, 2.221, 19.015], [5.802, 8.927, 19.259], [2.295, 1.231, 24.598], [9.333, 3.188, 18.927], [5.795, 4.045, 24.641], [4.047, 0.942, 20.51], [7.56, 9.956, 19.1], [6.35, 6.498, 13.916], [2.296, 2.601, 23.122], [0.548, 6.443, 22.632], [4.048, 6.444, 22.632], [2.3, 9.289, 24.642], [3.623, 7.412, 18.549], [9.3, 6.484, 24.589], [9.547, 7.512, 20.939], [2.263, 7.668, 20.918], [0.548, 1.191, 22.64], [2.519, 5.166, 20.269], [0.56, 4.186, 14.999], [9.296, 2.603, 23.121], [4.352, 6.116, 20.546], [4.045, 1.192, 22.64], [5.801, 7.855, 23.113], [9.247, -0.183, 20.933], [4.05, -0.062, 24.222], [4.052, 8.971, 22.828], [4.853, 5.307, 18.565], [9.24, 8.836, 19.488], [0.548, 3.718, 22.83], [3.99, 3.11, 14.666], [4.584, 0.627, 16.007], [7.433, 0.395, 15.867], [3.56, 5.934, 17.337], [5.671, 4.773, 20.786], [0.648, 7.407, 18.881], [10.281, 1.659, 13.935], [8.132, 6.321, 17.758], [0.44, 7.614, 16.74], [4.021, 9.975, 18.971], [3.355, 2.02, 10.27], [9.208, 8.164, 17.42], [0.16, 4.6, 19.553], [9.1, 5.777, 14.429], [5.978, 10.009, 15.762], [5.661, 3.215, 17.162], [2.707, 9.541, 12.05], [1.795, 1.942, 16.16], [7.845, 4.709, 18.666], [2.849, 4.135, 17.41], [0.286, 2.564, 15.505], [6.864, 8.426, 11.737], [4.422, 6.211, 15.912], [3.912, 2.374, 18.953], [7.06, 6.31, 16.446], [5.604, 7.651, 12.906], [5.931, 9.18, 14.129], [0.037, 7.623, 15.017]]}, "run_times": ["melt and quench of 2 cells with the learned potential PET-MAD, 64 runs (172 atoms): 2,232 to 5,396 s each on 4 vCPUs (AMD EPYC, Intel Xeon).", "r²SCAN relaxation, 128 runs (172 atoms): 120 to 1,000 s each on 16 vCPUs (AMD EPYC, Intel Xeon).", "HSE06 single point, 4 runs (172 atoms): 479 to 562 s each on 16 vCPUs (AMD EPYC)."]}